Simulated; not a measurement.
{"formula": "Al2GeO5", "space_group": "P-1", "property": "point defect", "of": {"defect": "Sb on Ge's site", "site": ["Ge", "2i", 0.2059, 0.7015, 0.066]}, "method": {"name": "HSE06 supercell at one k-point, with the atoms held where r²SCAN left them after a search in PBEsol, and corrected for its size", "program": "VASP 6.6.1, with our DFT code for the band gap and the permittivities, and pydefect 0.10.1 for the correction"}, "notes": ["Charges from +1 to −1 were calculated, in a supercell of 96 atoms whose images lie 9.8 Å apart. There, at one mean-value k-point, away from Γ, VASP relaxed twelve defect structures with PBEsol, and then, with r²SCAN, the best at each charge that the defect held. A relaxation stops, often at its first step in the second functional, once it is predicted to gain under 4 meV more in the first or 8 meV in the second, and that gain is counted. One that runs out of steps may have up to 50 meV left. The size correction (after Kumagai and Oba) uses a static permittivity of 8.0 to 9.1 by axis. Of two sites it is on the one that is lowest at a charge of +1, by 0.05 eV in PBEsol. Its other charges were started only there, and on another site its levels may differ.", "Only the nearest neighbours are listed, so longer bonds may be left out.", "The remaining notes are on the crystal's structure and ground state.", "The gap in r²SCAN is typically 20 to 30% too narrow, by our tests."], "caution": "Some of these results are doubtful; see the notes after them.", "values": {"host_band_gap_eV": 6.04, "stable_charges": [1, 0, -1], "transition_levels": [{"charges": "+1/0", "above_valence_band_eV": 3.97, "below_conduction_band_eV": 2.07}, {"charges": "0/-1", "above_valence_band_eV": 4.34, "below_conduction_band_eV": 1.7}]}, "structure": {"cell": {"a": 5.641, "b": 7.262, "c": 8.03, "alpha": 73.91, "beta": 89.86, "gamma": 78.86}, "sites": [["Al", "2i", 0.0446, 0.3177, 0.2971], ["Al", "2i", 0.1409, 0.9025, 0.3898], ["Al", "2i", 0.3392, 0.1078, 0.0885], ["Al", "2i", 0.4484, 0.7083, 0.6974], ["Ge", "2i", 0.2059, 0.7015, 0.066], ["Ge", "2i", 0.309, 0.2944, 0.6679], ["O", "2i", 0.048, 0.2918, 0.0597], ["O", "2i", 0.0583, 0.2833, 0.5475], ["O", "2i", 0.1367, 0.8826, 0.631], ["O", "2i", 0.1639, 0.8989, 0.159], ["O", "2i", 0.2519, 0.5117, 0.7326], ["O", "2i", 0.258, 0.4882, 0.2438], ["O", "2i", 0.3215, 0.1185, 0.3183], ["O", "2i", 0.3732, 0.1029, 0.8625], ["O", "2i", 0.4425, 0.7256, 0.4607], ["O", "2i", 0.4465, 0.7171, 0.9284]], "relaxed_in": "r²SCAN", "starting_structure": "a guess, made by putting other elements into another crystal's structure, and relaxing or resizing it with learned potentials"}, "ground_state": {"method": "r²SCAN", "program": "our DFT code", "energy_above_hull_meV_per_atom": 0, "magnetic_order": "none"}, "notes_on_the_results": {"notes": ["VASP then ran HSE06 on three of the defect's structures and on the perfect cell, with the atoms held. Those are the states that were stable in r²SCAN or might become so, and the hybrid hasn't tested any other charge. The valence-band top is the perfect cell's highest level, moved by r²SCAN's step from its k-point to the true top, and the gap of 6.0 eV is HSE06's by our DFT code.", "As the Fermi level rises through the gap, the defect's charge goes from +1 to 0, then −1. (+1/0) lies 3.97 eV above the valence-band top and 2.07 eV below the conduction-band bottom. (0/−1) lies 4.34 eV above the valence-band top and 1.70 eV below the conduction-band bottom.", "Counting from the valence-band top, the study from r²SCAN's energies, in the same gap, has (+1/0) at 3.92 eV; (0/−1) at 4.44 eV.", "At a charge of +1, it has 4 O at 1.87 Å, where Ge had 4 O at 1.74 to 1.77 Å. At a charge of 0, with one unpaired electron and 93% of the atoms' spin on one Sb and four O, it has 4 O at 1.94 to 2.01 Å, where Ge had 4 O at 1.74 to 1.77 Å. At a charge of −1, it has 3 O at 1.96 to 2.03 Å, where Ge had 4 O at 1.74 to 1.77 Å (of which 1 O is now 2.42 Å away), and one O atom has moved 0.9 Å away from the defect's site.", "HSE06 often makes so wide a gap too narrow, by a few tenths of an eV or, in the widest, by over 2 eV, so levels may lie further from one edge or both than is given, and one just inside the true gap may be missed."], "on_the_method": {"known_error": "Twenty donors' levels were 0.13 eV from measured ones on average, but the eight deeper than 0.1 eV were 0.3 off and the worst 1.2."}}, "run_times": {"this_property": ["Our DFT code, r²SCAN single point (32 atoms, 36 k-points): 13 s on 16 vCPUs (Intel Xeon).", "Our DFT code, HSE06 single point with band energies (32 atoms, 18 k-points, bands at 1 k-point): 76 s on 16 vCPUs (Intel Xeon).", "Our DFT code, r²SCAN single point with band energies (32 atoms, 60 k-points, bands at 4 k-points): 10 s on 16 vCPUs (Intel Xeon).", "Our DFT code, r²SCAN DFPT Γ-point phonons, permittivity and Born charges with their ground state (32 atoms, 36 k-points, further k-points of its own for the field's response): 1.8 min on 16 vCPUs (AMD EPYC).", "pydefect, finite-size charge corrections, 13 runs: 2 to 3 s each on 4 vCPUs, summing to 27 s.", "Its runs, timed or not, include those on the perfect crystal, and the semilocal search for the defect's structures."]}}